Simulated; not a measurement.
{"formula": "Ir2Pd3", "space_group": "R-3m", "property": "relaxed structure and formation energy", "method": {"name": "r²SCAN", "program": "dft", "known_error": "On alloys and other crystals with few anions or none in our tests, it missed measured formation enthalpies by 0.05 eV per atom and volumes by 1.5% on average. Its competing phases and elements may have used any of our builds. Put on one zero, their energies agreed within 0.13 meV per atom in nine of ten, but about one magnetic run in fifty ended in another state."}, "notes": ["A learned potential took the relaxation's first steps, and DFT finished it. No distortion of lower symmetry was looked for, except any that an order of spins or orbitals brings, so the crystal may be unstable against one.", "The values with spin–orbit coupling rest on a further run, with no atom moved. All the others leave it out.", "The hull is built from a list of measured and predicted phases of these elements, in the same method. Most of those were relaxed by a learned potential and then loosely by DFT, which in a few left the potential's cell as it was.", "In our tests the cohesive energies of 22 transition metals missed by 0.4 eV per atom on average, and a compound carries its elements' errors in proportion.", "The states at the Fermi level are averaged over about 0.1 eV.", "A label such as Pd1 counts that element's sites, in the structure's order.", "The formation energy is relative to fcc Ir and fcc Pd (ferromagnetic in r²SCAN, unlike the real metal; the moments lower that metal by about 10 meV per Pd atom).", "Our list of phases has no other structure of this formula, so none was compared."], "values": {"formation_energy_eV_per_atom": 0.031, "energy_above_hull_meV_per_atom": 31, "cohesive_energy_eV_per_atom": 5.28, "band_gap_eV": 0.0, "states_at_fermi_level_per_eV_per_atom": 1.26, "unenhanced_sommerfeld_coefficient_mJ_per_K2_per_mol_of_atoms": 2.97, "density_g_per_cm3": 16.03, "volume_Å3_per_atom": 14.58, "magnetic_order": "none", "formation_energy_with_spin_orbit_eV_per_atom": 0.025, "band_gap_with_spin_orbit_eV": 0.0, "states_at_fermi_level_with_spin_orbit_per_eV_per_atom": 1.26, "dimensions_of_bonding": 3, "is_polar": false, "nearest_neighbours_Å": {"Ir–Ir": 2.65, "Ir–Pd": 2.74, "Pd–Pd": 2.74}, "neighbours": {"Ir": "9 Ir (3 at 2.65 and 6 at 2.74 Å) and 3 Pd at 2.74 Å [cuboctahedron]", "Pd1": "12 Pd (6 at 2.74 and 6 at 2.78 Å) [cuboctahedron]", "Pd2": "3 Ir at 2.74 Å and 9 Pd (6 at 2.74 and 3 at 2.78 Å) [cuboctahedron]"}, "lowest_mixture_of_other_formulas": [{"formula": "Pd", "share_of_atoms": 0.6}, {"formula": "Ir", "share_of_atoms": 0.4}], "energy_above_that_mixture_meV_per_atom": 31}, "structure": {"cell": {"a": 2.744, "c": 33.53}, "sites": [["Ir", "6c", 0, 0, 0.1984], ["Pd", "3a", 0, 0, 0], ["Pd", "6c", 0, 0, 0.4014]], "relaxed_in": "r²SCAN", "before_relaxation": {"source": "a calculated one from the Alexandria database", "space_group": "R-3m", "cell": {"a": 2.767, "c": 33.893}, "sites": [["Ir", "6c", 0, 0, 0.1983], ["Pd", "3a", 0, 0, 0], ["Pd", "6c", 0, 0, 0.4016]]}}, "notes_on_the_results": {"notes": ["The relaxed crystal is itself among the listed phases, one from Alexandria.", "No lower state came from starting with parallel or opposed spins."]}, "run_times": {"relaxation_and_ground_state": ["The learned potential PET-MAD, first guess at the structure, which DFT may not use (5 atoms): 16 s on 4 vCPUs (AMD EPYC).", "r²SCAN single point, 16 runs: from 7 s (5 atoms, 675 k-points, light settings) to 21 s (10 atoms, 289 k-points, spin-polarised, light settings) on 4 vCPUs (AMD EPYC), summing to 3.5 min.", "r²SCAN single point, 3 runs (10 atoms, 392 k-points, spin-polarised, light settings): 12 to 17 s each on 16 vCPUs (AMD EPYC), summing to 44 s.", "r²SCAN relaxation (5 atoms, 675 k-points, 4 steps): 13 s on 4 vCPUs (AMD EPYC).", "r²SCAN single point with band energies (5 atoms, 675 k-points, bands at 315 k-points): 19 s on 4 vCPUs (AMD EPYC).", "r²SCAN single point with density of states (5 atoms, 289 k-points, 2,312-point k-mesh for the density of states): 14 s on 4 vCPUs (AMD EPYC).", "r²SCAN+SOC single point with density of states (5 atoms, 289 k-points, 2,312-point k-mesh for the density of states): 15 s on 16 vCPUs (AMD EPYC).", "Together these used 34 vCPU-minutes."]}}